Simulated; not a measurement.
{"material": "amorphous Al₀.₈Hf₀.₂O₁.₆ on monolayer WS₂", "family": "amorphous insulators on monolayer channels", "design": {"channel": "WS2", "host": "Al", "guest": "Hf", "share": 0.2, "nitrogen": 0}, "what": "one periodic stack of amorphous Al₀.₈Hf₀.₂O₁.₆ and monolayer WS₂, with two interfaces", "formula": "Al40Hf10W12H8O84S24", "method": "A stack is periodic, with one perfect trigonal prismatic sheet of 12 formula units between the two faces of a film of the insulator. The film was melted and quenched alone by the learned potential PET-MAD, with every mass set to 25 u, and four hydrogens on each face, which extra anions balance (two H₂O in an oxide). Restraints kept it within 21 Å, the anions apart, and each hydrogen on an anion near its face. That potential, with D3's dispersion, laid the sheet on the film and set the stack's height. Then r²SCAN+rVV10 relaxed its atoms for up to about eight steps at Γ, and r²SCAN at one other k-point lined up the sheet and the film's middle by the potentials at their atoms. The insulator's edges are medians over 6 cells of the glass alone, which PET-MAD quenched and r²SCAN relaxed. They are from PBE0 with 1/ε∞ of exact exchange, in one snapshot of PET-MAD's zero-point and 300 K vibrations. The sheet is cut from the 2H crystal, as r²SCAN+rVV10 relaxes that. Its edges are the free sheet's in HSE06, each moved as spin–orbit coupling moves r²SCAN's. The code is our DFT code, but for the crystal, the spin–orbit shifts and the glass's ε∞, which are VASP's.", "check_against_measurements": {"summary": "This method failed its check, against 20 barriers for holes by photoemission on MoS₂ and WS₂ of one or more layers. A change of insulator was 1.31 eV off (root mean square), where 0.5 was allowed and predicting no change gives 1.28. The values were 1.0 eV off, and the worst, one each of TiO₂ and ZnO, 2.5 eV. Three changes of channel on silica were 0.95 eV off, against 0.57. Six conduction edges by internal photoemission were from 0.4 eV too low to 1.4 eV too high. These figures are from before hydrogen was tethered to the anions in the melt. The channel's gap, which the barrier for electrons subtracts, is unchecked, as are the density, the permittivity and the bonds.", "properties": {}}, "caveats": ["The barriers rest on the dipoles of the film's faces, which the potential and the assumed amount of hydrogen set, and the standard errors leave that out. The potential feels no long-range field, and nothing keeps a film unpolarised. So a stack's barriers are for the film's middle, between faces whose own can differ by 2 eV. An insulator that is grown on a sheet may meet it quite differently, and its screening of the sheet's gap isn't included.", "A stack has a gap if r²SCAN gives it over 0.3 eV at its one k-point. The others are averaged in, and the mean is unsound if they are the majority.", "By our own rule, a cell is partly crystallised if its cations' strongest Bragg peak is over half a perfect crystal's. Glassy ones have 0.15 to 0.4 of it, and some lie between.", "The hybrid's gaps of these glasses can miss those of real films by about 2 eV either way. Silica's is 9.9 eV against a measured 8.9 (Afanas'ev and Stesmans, 2000).", "The quick quench leaves defects in some films, such as molecules of water, or silicon with under four anions."], "against_photoemission": "This very pair wasn't compared. In the check's Al₂O₃ on monolayer WS₂, the barrier for holes is 0.32 eV above one group's measured value. This design may miss by another amount.", "this_stack": {"electron_barrier_ev": 1.737, "hole_barrier_ev": 3.249, "r2scan_gap_at_one_k_point_ev": 2.457}, "mean_of_all_stacks": {"electron_barrier_ev": 1.955, "hole_barrier_ev": 3.032, "percent_with_a_gap": 100.0}, "partly_crystallised": false, "strongest_bragg_peak_of_the_cations": 0.269, "closest_pair_across_without_hydrogen": {"atoms": "S–O", "angstrom": 3.05}, "hydrogens_on_no_anion": 0, "oxygens_with_two_or_more_hydrogens": 1, "quench_ps": 13.8, "structure_from_learned_potential": {"lattice_angstrom": [[10.97, 0.0, 0.0], [-5.485, 9.5, 0.0], [0.0, 0.0, 25.121]], "sites_fractional": [["W", 0.1637, 0.6745, 0.0681], ["S", 0.8308, 0.3412, 0.0064], ["S", 0.8311, 0.3426, 0.1308], ["W", 0.33, 0.0074, 0.0683], ["S", 0.9969, 0.6741, 0.0059], ["S", 0.9973, 0.6746, 0.1303], ["W", 0.1634, 0.1739, 0.0679], ["S", 0.8305, 0.8422, 0.0064], ["S", 0.8299, 0.8401, 0.13], ["W", 0.33, 0.5084, 0.0662], ["S", 0.9952, 0.1736, 0.0074], ["S", 0.998, 0.1754, 0.1309], ["W", 0.4966, 0.8416, 0.0681], ["S", 0.1614, 0.5072, 0.0052], ["S", 0.166, 0.5087, 0.1296], ["W", 0.4973, 0.3413, 0.0674], ["S", 0.1635, 0.0075, 0.0058], ["S", 0.1635, 0.0074, 0.1301], ["W", 0.663, 0.6741, 0.0677], ["S", 0.3293, 0.3394, 0.0049], ["S", 0.3317, 0.3445, 0.1281], ["W", 0.8298, 0.0079, 0.069], ["S", 0.4981, 0.6767, 0.005], ["S", 0.4952, 0.6736, 0.1292], ["W", 0.6637, 0.1749, 0.0686], ["S", 0.3301, 0.8411, 0.0059], ["S", 0.3296, 0.8404, 0.1306], ["W", 0.8306, 0.5082, 0.0684], ["S", 0.4973, 0.1738, 0.0061], ["S", 0.4962, 0.1756, 0.1303], ["W", 0.9974, 0.8409, 0.0681], ["S", 0.6648, 0.5082, 0.0057], ["S", 0.6627, 0.5079, 0.1301], ["W", 0.9973, 0.3417, 0.0687], ["S", 0.6644, 0.0085, 0.0065], ["S", 0.6628, 0.0079, 0.131], ["O", 0.9826, 0.4865, 0.3265], ["O", 0.2402, 0.3232, 0.4369], ["O", 0.023, 0.5644, 0.5433], ["O", 0.0271, 0.5558, 0.6692], ["Al", 0.4433, 0.8895, 0.5097], ["O", 0.2705, 0.6973, 0.3006], ["O", 0.3481, 0.2259, 0.5166], ["Al", 0.5651, 0.2694, 0.6662], ["O", 0.351, 0.1111, 0.4036], ["O", 0.0566, 0.4612, 0.8683], ["Al", 0.9453, 0.8939, 0.4516], ["O", 0.2344, 0.9903, 0.5784], ["O", 0.5105, 0.7399, 0.5825], ["Al", 0.0721, 0.4809, 0.494], ["O", 0.5157, 0.5492, 0.6519], ["Hf", 0.7602, 0.2065, 0.4995], ["O", 0.6767, 0.6331, 0.3235], ["O", 0.5051, 0.3604, 0.7034], ["O", 0.7662, 0.9471, 0.393], ["O", 0.2043, 0.7913, 0.87], ["Al", 0.1302, 0.9518, 0.7513], ["O", 0.7995, 0.0818, 0.5613], ["O", 0.6711, 0.8218, 0.2376], ["Al", 0.3029, 0.3559, 0.2684], ["O", 0.4888, 0.9519, 0.2587], ["Al", 0.9682, 0.6665, 0.4185], ["Al", 0.9235, 0.558, 0.2671], ["O", 0.811, 0.8156, 0.5845], ["O", 0.9785, 0.2923, 0.4848], ["Al", 0.7828, 0.128, 0.7877], ["Al", 0.9908, 0.2857, 0.861], ["Al", 0.8955, 0.9924, 0.56], ["Al", 0.6896, 0.8733, 0.7167], ["Al", 0.6618, 0.8754, 0.4565], ["O", 0.6293, 0.2962, 0.4934], ["Al", 0.4953, 0.8621, 0.6218], ["O", 0.5372, 0.8301, 0.7555], ["O", 0.8146, 0.9939, 0.7606], ["Al", 0.409, 0.0666, 0.6008], ["O", 0.3042, 0.9037, 0.4795], ["Al", 0.722, 0.7703, 0.371], ["Al", 0.9644, 0.6408, 0.7153], ["O", 0.6176, 0.6974, 0.4271], ["O", 0.0276, 0.5364, 0.4338], ["O", 0.458, 0.0805, 0.669], ["Hf", 0.787, 0.1693, 0.6303], ["O", 0.7926, 0.5639, 0.6866], ["O", 0.0189, 0.6197, 0.7765], ["O", 0.3619, 0.7858, 0.6705], ["Al", 0.6368, 0.5705, 0.7073], ["O", 0.2766, 0.0005, 0.3102], ["Al", 0.4, 0.1891, 0.335], ["O", 0.5073, 0.9939, 0.5745], ["O", 0.7757, 0.2826, 0.4206], ["Hf", 0.0588, 0.8954, 0.328], ["Al", 0.9234, 0.8367, 0.6459], ["Al", 0.13, 0.5272, 0.2822], ["O", 0.495, 0.5116, 0.5315], ["Al", 0.2073, 0.3602, 0.3653], ["Al", 0.3316, 0.6225, 0.558], ["Al", 0.2976, 0.9277, 0.4119], ["Al", 0.5774, 0.6601, 0.2746], ["O", 0.3269, 0.5497, 0.3849], ["O", 0.9625, 0.2302, 0.6629], ["O", 0.4804, 0.2353, 0.2658], ["O", 0.7009, 0.5035, 0.5739], ["O", 0.1843, 0.4058, 0.2958], ["O", 0.3105, 0.2898, 0.3346], ["Al", 0.4467, 0.6579, 0.7825], ["O", 0.0564, 0.1961, 0.8948], ["Al", 0.0984, 0.1882, 0.6674], ["O", 0.6168, 0.0093, 0.4769], ["O", 0.2454, 0.2056, 0.2304], ["Al", 0.0721, 0.2011, 0.4682], ["O", 0.126, 0.808, 0.3879], ["Al", 0.6524, 0.3564, 0.4245], ["O", 0.2577, 0.2435, 0.6261], ["O", 0.5765, 0.3133, 0.3576], ["Al", 0.3713, 0.3823, 0.6701], ["Al", 0.9376, 0.3884, 0.3866], ["Al", 0.8879, 0.0887, 0.3482], ["O", 0.2735, 0.6101, 0.7598], ["O", 0.6326, 0.1129, 0.7597], ["O", 0.7436, 0.4573, 0.2706], ["O", 0.8939, 0.7949, 0.3902], ["O", 0.7736, 0.0886, 0.3019], ["O", 0.9938, 0.7715, 0.4805], ["O", 0.8193, 0.3174, 0.5692], ["O", 0.794, 0.175, 0.8583], ["O", 0.9758, 0.2249, 0.7942], ["O", 0.381, 0.6551, 0.8475], ["O", 0.023, 0.8226, 0.7026], ["O", 0.046, 0.9619, 0.8084], ["Al", 0.5381, 0.3579, 0.5371], ["Al", 0.3861, 0.7126, 0.3535], ["O", 0.3994, 0.8774, 0.3713], ["O", 0.2482, 0.5202, 0.5007], ["O", 0.4761, 0.7544, 0.4818], ["O", 0.0109, 0.2677, 0.3782], ["O", 0.6487, 0.9646, 0.6631], ["Hf", 0.1223, 0.7831, 0.5435], ["O", 0.2518, 0.5185, 0.6116], ["O", 0.0739, 0.0616, 0.4336], ["Al", 0.9992, 0.076, 0.7804], ["O", 0.7397, 0.3139, 0.6601], ["O", 0.0004, 0.0208, 0.6258], ["Hf", 0.4294, 0.544, 0.4569], ["O", 0.2266, 0.3817, 0.6995], ["O", 0.2957, 0.7626, 0.5565], ["O", 0.9764, 0.7352, 0.2824], ["O", 0.0433, 0.5413, 0.2277], ["Al", 0.3484, 0.8885, 0.2999], ["O", 0.5019, 0.2518, 0.5972], ["O", 0.9858, 0.0213, 0.3189], ["O", 0.4486, 0.5097, 0.2491], ["O", 0.0674, 0.1242, 0.5324], ["O", 0.1121, 0.1013, 0.7246], ["Al", 0.3406, 0.2334, 0.4465], ["O", 0.9829, 0.7316, 0.6032], ["O", 0.5548, 0.7744, 0.3226], ["Hf", 0.2095, 0.5582, 0.6818], ["O", 0.8225, 0.9128, 0.4915], ["Al", 0.6328, 0.9424, 0.2776], ["O", 0.5034, 0.3994, 0.44], ["O", 0.5565, 0.5982, 0.7619], ["Hf", 0.1608, 0.6288, 0.8257], ["Hf", 0.8682, 0.5018, 0.6087], ["O", 0.7481, 0.7703, 0.6839], ["Hf", 0.4514, 0.9537, 0.7307], ["Hf", 0.6283, 0.6436, 0.5882], ["O", 0.2838, 0.9412, 0.7595], ["Al", 0.6972, 0.4843, 0.3329], ["Al", 0.2154, 0.1437, 0.5673], ["O", 0.7944, 0.5247, 0.3961], ["H", 0.1713, 0.1726, 0.2046], ["H", 0.5807, 0.3085, 0.259], ["H", 0.7325, 0.8421, 0.2071], ["H", 0.4202, 0.2076, 0.2344], ["H", 0.4294, 0.6838, 0.8809], ["H", 0.7217, 0.1727, 0.8806], ["H", 0.1722, 0.8569, 0.8623], ["H", 0.1461, 0.2395, 0.9122]]}, "structure_after_r2scan": {"lattice_angstrom": [[10.97, 0.0, 0.0], [-5.485, 9.5, 0.0], [0.0, 0.0, 25.121]], "sites_fractional": [["W", 0.1581, 0.7339, 0.054], ["S", 0.8245, 0.4005, 0.9917], ["S", 0.8252, 0.401, 0.1168], ["W", 0.3242, 0.0667, 0.0541], ["S", 0.9912, 0.733, 0.9913], ["S", 0.9913, 0.7338, 0.1166], ["W", 0.1577, 0.2337, 0.0537], ["S", 0.8241, 0.9004, 0.9914], ["S", 0.8244, 0.9003, 0.1162], ["W", 0.324, 0.5669, 0.0535], ["S", 0.9908, 0.2345, 0.9914], ["S", 0.9917, 0.2343, 0.1165], ["W", 0.4907, 0.9006, 0.0541], ["S", 0.1578, 0.568, 0.9913], ["S", 0.1589, 0.5674, 0.1164], ["W", 0.4907, 0.4005, 0.0542], ["S", 0.1579, 0.0665, 0.9912], ["S", 0.1565, 0.0661, 0.1159], ["W", 0.6574, 0.7335, 0.0538], ["S", 0.3246, 0.4002, 0.9911], ["S", 0.3235, 0.4006, 0.1162], ["W", 0.8245, 0.0675, 0.0539], ["S", 0.4911, 0.7342, 0.9913], ["S", 0.4902, 0.7331, 0.1163], ["W", 0.6581, 0.2344, 0.0544], ["S", 0.3244, 0.9006, 0.9916], ["S", 0.3244, 0.9003, 0.1168], ["W", 0.8245, 0.5671, 0.0541], ["S", 0.4913, 0.2339, 0.9919], ["S", 0.4906, 0.2338, 0.1168], ["W", 0.9908, 0.8996, 0.0535], ["S", 0.6576, 0.5667, 0.9916], ["S", 0.6576, 0.5673, 0.1167], ["W", 0.9918, 0.4014, 0.0541], ["S", 0.6576, 0.0678, 0.9917], ["S", 0.6578, 0.067, 0.1167], ["O", 0.984, 0.4739, 0.3299], ["O", 0.2412, 0.3084, 0.4402], ["O", 0.0233, 0.5474, 0.5469], ["O", 0.0278, 0.54, 0.6738], ["Al", 0.4452, 0.8729, 0.5139], ["O", 0.2733, 0.6845, 0.3039], ["O", 0.3505, 0.2123, 0.5207], ["Al", 0.5665, 0.2487, 0.6717], ["O", 0.3537, 0.0973, 0.4062], ["O", 0.07, 0.4518, 0.8726], ["Al", 0.9502, 0.8796, 0.4567], ["O", 0.236, 0.9745, 0.5826], ["O", 0.5096, 0.7203, 0.5869], ["Al", 0.0748, 0.4651, 0.4979], ["O", 0.5166, 0.5304, 0.6565], ["Hf", 0.7623, 0.1923, 0.5032], ["O", 0.6829, 0.6238, 0.3265], ["O", 0.5082, 0.3419, 0.7084], ["O", 0.7711, 0.9347, 0.3969], ["O", 0.1882, 0.7779, 0.8741], ["Al", 0.1254, 0.9333, 0.7574], ["O", 0.8017, 0.0663, 0.5653], ["O", 0.6742, 0.8126, 0.2399], ["Al", 0.3059, 0.3487, 0.2699], ["O", 0.4914, 0.94, 0.2624], ["Al", 0.9711, 0.6509, 0.4228], ["Al", 0.9251, 0.5442, 0.2697], ["O", 0.8095, 0.7982, 0.5898], ["O", 0.9808, 0.2758, 0.4885], ["Al", 0.7789, 0.1162, 0.7885], ["Al", 0.9915, 0.2831, 0.8526], ["Al", 0.8976, 0.9766, 0.5662], ["Al", 0.6988, 0.8631, 0.724], ["Al", 0.6651, 0.8608, 0.4609], ["O", 0.631, 0.2828, 0.4969], ["Al", 0.5049, 0.8468, 0.6274], ["O", 0.5409, 0.8139, 0.7593], ["O", 0.8181, 0.9796, 0.7711], ["Al", 0.4099, 0.0457, 0.6055], ["O", 0.3094, 0.8918, 0.4832], ["Al", 0.7264, 0.7579, 0.375], ["Al", 0.9638, 0.6232, 0.72], ["O", 0.6213, 0.6832, 0.4307], ["O", 0.0294, 0.5202, 0.4375], ["O", 0.4571, 0.0592, 0.6736], ["Hf", 0.7928, 0.1548, 0.6342], ["O", 0.7928, 0.5476, 0.6908], ["O", 0.0161, 0.5986, 0.7813], ["O", 0.3659, 0.7672, 0.6737], ["Al", 0.6382, 0.5547, 0.7127], ["O", 0.2775, 0.9874, 0.3128], ["Al", 0.4021, 0.1768, 0.3374], ["O", 0.509, 0.9736, 0.5793], ["O", 0.7775, 0.2693, 0.4241], ["Hf", 0.0606, 0.8796, 0.3325], ["Al", 0.9216, 0.8184, 0.6517], ["Al", 0.1318, 0.5154, 0.2852], ["O", 0.4989, 0.4946, 0.5348], ["Al", 0.2095, 0.3467, 0.3683], ["Al", 0.3299, 0.6053, 0.5632], ["Al", 0.3014, 0.9142, 0.4157], ["Al", 0.5838, 0.651, 0.2772], ["O", 0.33, 0.5365, 0.3884], ["O", 0.9722, 0.2238, 0.6641], ["O", 0.4831, 0.2237, 0.2677], ["O", 0.7011, 0.485, 0.5789], ["O", 0.1872, 0.3953, 0.2994], ["O", 0.3103, 0.2752, 0.3356], ["Al", 0.4483, 0.6437, 0.7871], ["O", 0.069, 0.1758, 0.8601], ["Al", 0.0985, 0.1708, 0.6747], ["O", 0.6195, 0.9946, 0.4811], ["O", 0.2491, 0.2167, 0.223], ["Al", 0.0771, 0.186, 0.4748], ["O", 0.1294, 0.7933, 0.3919], ["Al", 0.6526, 0.3422, 0.4278], ["O", 0.2579, 0.2241, 0.6329], ["O", 0.579, 0.3007, 0.36], ["Al", 0.374, 0.3636, 0.6766], ["Al", 0.9391, 0.3737, 0.3896], ["Al", 0.8915, 0.0763, 0.3515], ["O", 0.2767, 0.6029, 0.7637], ["O", 0.6247, 0.0935, 0.7622], ["O", 0.745, 0.4455, 0.2735], ["O", 0.8982, 0.7829, 0.3946], ["O", 0.778, 0.076, 0.3049], ["O", 0.9953, 0.7543, 0.4846], ["O", 0.8198, 0.3012, 0.5728], ["O", 0.8004, 0.1655, 0.8597], ["O", 0.9647, 0.2316, 0.7855], ["O", 0.3848, 0.652, 0.8516], ["O", 0.0219, 0.8051, 0.7079], ["O", 0.0442, 0.9395, 0.8153], ["Al", 0.5407, 0.3407, 0.5426], ["Al", 0.3896, 0.6994, 0.3567], ["O", 0.4015, 0.864, 0.3743], ["O", 0.2511, 0.5045, 0.5049], ["O", 0.4797, 0.7395, 0.4855], ["O", 0.013, 0.2545, 0.3806], ["O", 0.6587, 0.9506, 0.6678], ["Hf", 0.1227, 0.7662, 0.5481], ["O", 0.2475, 0.4996, 0.6159], ["O", 0.0838, 0.0478, 0.4408], ["Al", 0.008, 0.071, 0.7936], ["O", 0.7416, 0.2961, 0.6643], ["O", 0.9965, 0.0029, 0.6332], ["Hf", 0.4325, 0.5288, 0.4605], ["O", 0.2318, 0.3672, 0.7059], ["O", 0.2943, 0.7445, 0.5591], ["O", 0.9793, 0.7218, 0.2862], ["O", 0.0453, 0.5287, 0.2306], ["Al", 0.3501, 0.8752, 0.303], ["O", 0.5023, 0.2315, 0.6019], ["O", 0.9916, 0.0093, 0.323], ["O", 0.454, 0.5015, 0.252], ["O", 0.0703, 0.1091, 0.5391], ["O", 0.1112, 0.088, 0.7336], ["Al", 0.3399, 0.2164, 0.4502], ["O", 0.9839, 0.7156, 0.6079], ["O", 0.5593, 0.7633, 0.3258], ["Hf", 0.2079, 0.5372, 0.6867], ["O", 0.8271, 0.8993, 0.4959], ["Al", 0.6351, 0.9308, 0.2814], ["O", 0.5027, 0.383, 0.4418], ["O", 0.5518, 0.5759, 0.767], ["Hf", 0.1639, 0.6217, 0.8295], ["Hf", 0.8699, 0.485, 0.6133], ["O", 0.749, 0.7538, 0.6911], ["Hf", 0.4452, 0.9298, 0.7352], ["Hf", 0.6279, 0.6243, 0.5926], ["O", 0.2772, 0.9158, 0.7645], ["Al", 0.7002, 0.4727, 0.3363], ["Al", 0.2209, 0.1302, 0.5726], ["O", 0.796, 0.512, 0.3999], ["H", 0.153, 0.1419, 0.2235], ["H", 0.5843, 0.2957, 0.2616], ["H", 0.7227, 0.8337, 0.2062], ["H", 0.4286, 0.1935, 0.2351], ["H", 0.4288, 0.6713, 0.886], ["H", 0.7336, 0.1462, 0.8878], ["H", 0.1542, 0.8412, 0.8643], ["H", 0.1203, 0.1632, 0.8885]]}, "definitions": "The barrier for holes is the channel's valence edge less the insulator's, and that for electrons is the insulator's conduction edge less the channel's. By our own rule, the glass's valence edge passes over one filled level for every 20 anions, which in oxides usually puts it 0.2 to 0.7 eV under the highest, and with nitrogen can put it further. Its conduction edge passes over up to as many empty levels that are spread over fewer than ten atoms.", "run_times": ["r²SCAN and HSE06 on the channel in our DFT code, 2 runs (3 to 12 atoms): 22 to 28 s each on 16 vCPUs (AMD EPYC, Intel Xeon).", "melt, quench and vibrations of the glass with PET-MAD, 6 runs (117 atoms): 940 to 1,363 s each on 4 vCPUs (Intel Xeon).", "r²SCAN relaxation of the glass in our DFT code, 6 runs (117 atoms): 84 to 136 s each on 16 vCPUs (AMD EPYC).", "levels of the glass in our DFT code, once with HSE06 and twice with dielectric-dependent PBE0, 6 runs (117 atoms): 218 to 411 s each on 16 vCPUs (AMD EPYC).", "melt and quench of the film with PET-MAD, 16 runs (142 atoms): 1,001 to 2,588 s each on 4 vCPUs (AMD EPYC, Intel Xeon).", "relaxation of the sheet on the film with PET-MAD and D3, 16 runs (178 atoms): 310 to 1,304 s each on 4 vCPUs (AMD EPYC, Intel Xeon).", "r²SCAN+rVV10 relaxation of the stack in our DFT code, 16 runs (178 atoms): 63 to 173 s each on 16 vCPUs (AMD EPYC, Intel Xeon)."]}